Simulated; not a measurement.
{"formula": "Th3B2N3", "space_group": "Cmmm", "property": "relaxed structure and formation energy", "method": {"name": "r²SCAN", "program": "our DFT code", "known_error": "On compounds other than oxides and halides in our tests, it missed measured formation enthalpies by 0.06 eV per atom and volumes by 1.6% on average. Its competing phases and elements may have used any of our builds. Put on one zero, their energies agreed within 0.13 meV per atom in nine of ten, but about one magnetic run in fifty ended in another state."}, "notes": ["A learned potential took the relaxation's first steps, and DFT finished it. No distortion of lower symmetry was looked for, except any that an order of spins or orbitals brings, so the crystal may be unstable against one.", "The values with spin–orbit coupling rest on a further run, with no atom moved. All the others leave it out. In our tests on ThN and ThTe, the coupling raised the formation energy by 0.01 eV per atom in our DFT code, but by 0.06 and 0.03 in VASP.", "The hull is built from a list of measured and predicted phases of these elements, in the same method. Most of those were relaxed by a learned potential and then loosely by DFT, which in a few left the potential's cell as it was.", "In our tests the cohesive energies of Th to Cm missed by up to 1 eV per atom.", "The states at the Fermi level are averaged over about 0.1 eV.", "A label such as Th1 counts that element's sites, in the structure's order.", "The formation energy is relative to fcc Th, α-rhombohedral B and N₂ molecules.", "Our list of phases has no other structure of this formula, so none was compared.", "Thorium has no stable isotope, so this crystal is radioactive."], "structure": {"cell": {"a": 3.528, "b": 17.456, "c": 3.765}, "sites": [["Th", "2a", 0, 0, 0], ["Th", "4j", 0, 0.3443, 0.5], ["B", "4i", 0, 0.2256, 0], ["N", "2c", 0.5, 0, 0.5], ["N", "4i", 0, 0.1393, 0]], "relaxed_in": "r²SCAN", "before_relaxation": {"source": "a calculated one, made by putting other elements into a structure from the Materials Project or the Crystallography Open Database and relaxing it with the learned potential PET-OMat", "space_group": "Cmmm", "cell": {"a": 3.5, "b": 17.478, "c": 3.788}, "sites": [["Th", "2a", 0, 0, 0], ["Th", "4j", 0, 0.345, 0.5], ["B", "4i", 0, 0.2259, 0], ["N", "2c", 0.5, 0, 0.5], ["N", "4i", 0, 0.1392, 0]]}}, "values": {"formation_energy_eV_per_atom": -1.419, "energy_above_hull_meV_per_atom": 21, "cohesive_energy_eV_per_atom": 6.99, "band_gap_eV": 0.0, "states_at_fermi_level_per_eV_per_atom": 0.32, "unenhanced_sommerfeld_coefficient_mJ_per_K2_per_mol_of_atoms": 0.76, "density_g_per_cm3": 10.88, "volume_Å3_per_atom": 14.49, "magnetic_order": "none", "formation_energy_with_spin_orbit_eV_per_atom": -1.413, "band_gap_with_spin_orbit_eV": 0.0, "states_at_fermi_level_with_spin_orbit_per_eV_per_atom": 0.31, "dimensions_of_bonding": 3, "is_polar": false, "nearest_neighbours_Å": {"B–N": 1.51, "Th–N": 2.43}, "neighbours": {"Th1": "6 N (2 at 2.43 and 4 at 2.58 Å) and 12 Th (2 at 3.53, 8 at 3.75 and 2 at 3.76 Å) [ThN₆ octahedron, angles 86 to 94°]", "Th2": "5 N (4 at 2.60 and 1 at 2.72 Å), 6 B (2 at 2.80 and 4 at 2.85 Å) and 10 Th at 3.53 to 3.76 Å", "B": "1 N at 1.51 Å, 2 B at 1.96 Å and 6 Th (2 at 2.80 and 4 at 2.85 Å)", "N1": "6 Th (4 at 2.58 and 2 at 2.72 Å)", "N2": "1 B at 1.51 Å and 5 Th (1 at 2.43 and 4 at 2.60 Å)"}, "lowest_mixture_of_other_formulas": [{"formula": "Th3N4", "space_group": "R-3m", "share_of_atoms": 0.438, "formation_energy_eV_per_atom": -1.84, "structure_is_from": "the Materials Project"}, {"formula": "ThB4", "space_group": "P4/mbm", "share_of_atoms": 0.312, "formation_energy_eV_per_atom": -0.652, "structure_is_from": "the Materials Project"}, {"formula": "ThN", "space_group": "Fm-3m", "share_of_atoms": 0.25, "formation_energy_eV_per_atom": -1.728, "structure_is_from": "the Materials Project"}], "energy_above_that_mixture_meV_per_atom": 21}, "notes_on_the_results": {"notes": ["Through its 6 N, Th1 shares edges with 12 Th, and corners with 4 Th (Th–N–Th 180°). Through its 5 N, Th2 shares edges with 8 Th, and corners with 5 Th (Th–N–Th 167 to 180°). That count leaves out B.", "No lower state came from starting with parallel spins."]}, "run_times": {"relaxation_and_ground_state": ["Our DFT code, r²SCAN single point, 5 runs (8 atoms): from 10 s (320 k-points, light settings) to 24 s (720 k-points) on 4 vCPUs (Intel Xeon), summing to 85 s.", "Our DFT code, r²SCAN relaxation, 2 runs (8 atoms): 9 s (720 k-points, 4 steps) and 11 s (384 k-points, 6 steps) on 16 vCPUs (Intel Xeon).", "Our DFT code, r²SCAN single point with band energies (8 atoms, 432 k-points, bands at 319 k-points): 8 s on 16 vCPUs (Intel Xeon).", "Our DFT code, r²SCAN single point with density of states (8 atoms, 216 k-points, 1,728-point k-mesh for the density of states): 6 s on 16 vCPUs (Intel Xeon).", "Our DFT code, r²SCAN+SOC single point with density of states (8 atoms, 216 k-points, 1,728-point k-mesh for the density of states): 17 s on 16 vCPUs (Intel Xeon).", "Together these used 19 vCPU-minutes."]}}